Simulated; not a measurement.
{"formula": "Zr3AsP2", "space_group": "P6_3/mmc", "property": "relaxed structure and formation energy", "method": {"name": "r²SCAN", "program": "dft", "known_error": "On compounds other than oxides and halides in our tests, it missed measured formation enthalpies by 0.06 eV per atom and volumes by 1.6% on average. Its competing phases and elements may have used any of our builds. Put on one zero, their energies agreed within 0.13 meV per atom in nine of ten, but about one magnetic run in fifty ended in another state."}, "notes": ["A learned potential took the relaxation's first steps, and DFT finished it. No distortion of lower symmetry was looked for, except any that an order of spins or orbitals brings, so the crystal may be unstable against one.", "The hull is built from a list of measured and predicted phases of these elements, in the same method. Most of those were relaxed by a learned potential and then loosely by DFT, which in a few left the potential's cell as it was.", "In our tests the cohesive energies of 22 transition metals missed by 0.4 eV per atom on average, and a compound carries its elements' errors in proportion.", "The states at the Fermi level are averaged over about 0.1 eV.", "A label such as Zr1 counts that element's sites, in the structure's order.", "Our list of phases has no other structure of this formula, so none was compared."], "structure": {"cell": {"a": 3.77, "c": 18.692}, "sites": [["Zr", "2a", 0, 0, 0], ["Zr", "4f", "1/3", "2/3", 0.1574], ["As", "2b", 0, 0, 0.25], ["P", "4f", "1/3", "2/3", 0.5807]], "relaxed_in": "r²SCAN", "before_relaxation": {"source": "a calculated one from the Alexandria database", "space_group": "P6_3/mmc", "cell": {"a": 3.786, "c": 18.667}, "sites": [["Zr", "2a", 0, 0, 0], ["Zr", "4f", "1/3", "2/3", 0.1566], ["As", "2b", 0, 0, 0.25], ["P", "4f", "1/3", "2/3", 0.5806]]}}, "values": {"formation_energy_eV_per_atom": -1.481, "energy_above_hull_meV_per_atom": 38, "cohesive_energy_eV_per_atom": 5.93, "band_gap_eV": 0.0, "states_at_fermi_level_per_eV_per_atom": 0.48, "unenhanced_sommerfeld_coefficient_mJ_per_K2_per_mol_of_atoms": 1.13, "density_g_per_cm3": 5.93, "volume_Å3_per_atom": 19.17, "magnetic_order": "none", "dimensions_of_bonding": 3, "is_polar": false, "nearest_neighbours_Å": {"Zr–P": 2.61, "Zr–As": 2.78}, "neighbours": {"Zr1": "6 P at 2.65 Å and 12 Zr (6 at 3.66 and 6 at 3.77 Å) [ZrP₆ octahedron]", "Zr2": "3 P at 2.61 Å, 3 As at 2.78 Å and 10 Zr (1 at 3.46, 3 at 3.66 and 6 at 3.77 Å) [ZrP₃As₃ octahedron, angles 85 to 93°]", "As": "6 Zr at 2.78 Å", "P": "6 Zr (3 at 2.61 and 3 at 2.65 Å)"}, "lowest_mixture_of_other_formulas": [{"formula": "Zr2AsP", "space_group": "P6_3/mmc", "share_of_atoms": 0.667, "formation_energy_eV_per_atom": -1.499, "structure_is_by_analogy": true}, {"formula": "ZrP", "space_group": "P6_3/mmc", "share_of_atoms": 0.333, "formation_energy_eV_per_atom": -1.557, "structure_is_from": "the Materials Project"}], "energy_above_that_mixture_meV_per_atom": 38}, "notes_on_the_results": {"notes": ["Through its 6 P, Zr1 shares edges with 12 Zr, and corners with 6 Zr (Zr–P–Zr 179°). Through its 3 As and 3 P, Zr2 shares a face with 1 Zr, edges with 9 Zr, and corners with 9 Zr (Zr–As/P–Zr 134 to 179°).", "The formation energy is relative to ω-Zr (lower in r²SCAN than its usual form), black As (not its usual form) and black P (measured enthalpies usually start from red P or else from white P, which lies higher).", "No lower state came from starting with parallel or opposed spins."]}, "run_times": {"relaxation_and_ground_state": ["The learned potential PET-MAD, first guess at the structure, which DFT may not use (12 atoms): 11 s on 4 vCPUs (Intel Xeon).", "r²SCAN single point, 9 runs (12 atoms): from 11 s (200 k-points, light settings) to 28 s (200 k-points, spin-polarised, light settings) on 4 vCPUs (AMD EPYC), summing to 2.8 min.", "r²SCAN single point, 2 runs (24 atoms, 100 k-points, spin-polarised, light settings): 20 to 26 s each on 16 vCPUs (AMD EPYC).", "r²SCAN relaxation, 2 runs (12 atoms): 11 s (200 k-points, 7 steps) and 11 s (507 k-points, 5 steps) on 16 vCPUs (AMD EPYC).", "r²SCAN single point with band energies (12 atoms, 363 k-points, bands at 114 k-points): 11 s on 16 vCPUs (AMD EPYC).", "Together these used 33 vCPU-minutes."]}}